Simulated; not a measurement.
{"formula": "Tl4Y3NpSe8", "space_group": "R-3m", "property": "Mössbauer parameters", "of": {"nucleus": "237Np"}, "method": {"name": "r²SCAN+rVV10", "program": "dft", "known_error": "In our tests its isomer shifts missed 6 measured ones by 6 mm/s on average, of a range of 92."}, "notes": ["The parameters are for atoms at rest. They are calculated with harder PAW data than usual. Velocities are for the γ ray of 59.54 keV. The coupling is eQVzz, for the ground level's tabulated quadrupole moment Q of +3886 mb (Stone, IAEA, INDC(NDS)-0833, 2021).", "The isomer shift is against NpAl₂, from the density at the nucleus by a straight line that is fitted to the measured shifts of 6 sites. So few sites, of which only one is in a metal, make the known error itself unsure. The one of Np(VI) was missed by 16 mm/s when it was left out of the fit. We haven't compared this nucleus's calculated couplings with measured ones.", "Spin–orbit coupling is left out, which can move the gradients at and beside Tl and Np. In our tests it moved some heavy elements' by next to nothing, and Bi's in Bi₂Se₃ by over half.", "The gradients are those of the magnetic state, whose order, uneven filling of the orbitals or slight distortion can give a site a gradient or an asymmetry that the structure's symmetry forbids.", "The remaining notes are on the crystal's structure and ground state.", "A partly filled 5f shell has several states in r²SCAN, and a calculation can end in one that is up to 0.1 eV per atom above the lowest, with another gap and another ranking of the magnetic orders.", "The ground state's moments on neptunium are the spins alone, without the orbital moments that spin–orbit coupling brings. The real moments on neptunium, and their order, may be quite different, or they may vanish.", "r²SCAN puts the filled 5f levels of neptunium too high and the empty ones too low, so the real gap may be much wider than r²SCAN's.", "With spin–orbit coupling a gap in r²SCAN+rVV10 is usually too narrow, so it needn't be nearer the real one than the gap without.", "r²SCAN+rVV10 can choose the wrong magnetic order, or give one to a crystal that really has none."], "caution": "The crystal's structure or ground state is in some doubt; see the notes after the results.", "structure": {"cell": {"a": 8.348, "c": 23.018}, "sites": [["Tl", "3a", 0, 0, 0], ["Tl", "9e", 0.5, 0, 0], ["Y", "9d", 0.5, 0, 0.5], ["Np", "3b", 0, 0, 0.5], ["Se", "6c", 0, 0, 0.2353], ["Se", "18h", 0.1638, 0.8362, 0.0975]], "relaxed_in": "r²SCAN+rVV10", "starting_structure": "a calculated one from the Alexandria database"}, "values": {"sites": {"Np": {"isomer_shift_mm_per_s": 21, "quadrupole_coupling_mm_per_s": null}}}, "ground_state": {"method": "r²SCAN+rVV10", "program": "dft", "energy_above_hull_meV_per_atom": 2, "magnetic_order": "ferromagnetic", "kind_of_order_is_decided_in_this_method": false}, "notes_on_the_results": {"notes": ["At Np the calculation gives a quadrupole coupling eQVzz of +20.10 mm/s, from Vzz = +10.3 along c and η = 0, with Vzz in 10²¹ V/m².", "No quadrupole coupling is given as a value, since the f shell may be partly filled, and this calculation can't be relied on for which of its orbitals are filled.", "No hyperfine field is given, since at Np it usually comes mostly from the 5f electrons' orbital moment, which needs spin–orbit coupling.", "The remaining notes are on the crystal's structure and ground state.", "The magnetic order is undecided, since the lowest states are too close to rank with confidence.", "The magnetic order is in doubt, since the runs that ranked the orders may have filled the orbitals differently."]}, "run_times": {"this_property": ["r²SCAN+rVV10 single point with electric field gradients (16 atoms, 108 k-points, spin-polarised, 800 eV cutoff): 5.3 min on 16 vCPUs (Intel Xeon)."]}}